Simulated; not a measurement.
{"formula": "TaMnP", "space_group": "Pnma", "property": "magnetic ground state among collinear orders", "method": {"name": "r²SCAN", "program": "dft", "known_error": "On metals of V to Ni other than oxides and halides in our tests, it told rightly whether a magnet has a net moment or is an antiferromagnet in 82 of 96, made strong magnets' net moments 14% too large on average, and gave moments to 13 of 22 that have no magnetic order."}, "notes": ["The moments are spins alone, and a site's is that within a sphere whose radius is about 0.4 of its atom's shortest bond.", "The values with spin–orbit coupling rest on a further run, with no atom moved and the spins started along c. All the others leave it out.", "r²SCAN can give a metal moments that are too large, or that the real one lacks, and can choose the wrong order."], "caution": "Some of these results are doubtful; see the notes after them.", "structure": {"cell": {"a": 6.187, "b": 3.489, "c": 7.36}, "sites": [["Ta", "4c", 0.033, 0.25, 0.1664], ["Mn", "4c", 0.1399, 0.25, 0.5614], ["P", "4c", 0.2676, 0.25, 0.8673]], "relaxed_in": "r²SCAN", "starting_structure": "a calculated one from the Materials Project"}, "values": {"magnetic_order": "antiferromagnetic", "kind_of_order_is_decided_in_this_method": true, "net_moment_μB_per_formula_unit": 0.0, "site_moments_μB": {"Mn": [2.31, -2.31]}, "with_spin_orbit": {"sizes_of_spin_moments_μB": {"Mn": 2.31}}, "without_it_on_the_same_k_points": {"sizes_of_spin_moments_μB": {"Mn": 2.31}}, "list_of_orders": [{"order": "the ground state's order (spins opposed in none of the Mn–Mn pairs at 2.61 Å, all at 4.20 Å and all at 5.49 Å)", "energy_meV_per_magnetic_atom": -109}, {"order": "spins opposed in none of the Mn–Mn pairs at 2.61 Å, half at 4.20 Å and half at 5.49 Å", "energy_meV_per_magnetic_atom": -68}, {"order": "spins opposed in all of the Mn–Mn pairs at 2.61 Å, all at 4.20 Å and all at 5.49 Å", "energy_meV_per_magnetic_atom": -10.8}, {"order": "spins opposed in half of the Mn–Mn pairs at 2.61 Å, half at 4.20 Å and half at 5.49 Å", "energy_meV_per_magnetic_atom": -7.3}, {"order": "parallel spins", "energy_meV_per_magnetic_atom": 0}]}, "measured": ["The measured magnetic order is antiferromagnetic, in the crystal's own cell, with a small net moment, at 13.5 K, by neutron diffraction, on a powder (Kotegawa et al., arXiv:2409.04064, 2024).", "A real order can be non-collinear, or repeat over a longer distance than any of the few arrangements that are calculated."], "ground_state": {"method": "r²SCAN", "program": "dft", "energy_above_hull_meV_per_atom": 0}, "notes_on_the_results": {"notes": ["By their coarse meshes of k-points, the list's energies can be several meV off.", "Spins are parallel out to 3.49 Å, and opposed in all of the Mn–Mn pairs at 4.16 Å and in all at 4.29 Å. The spins form (100) layers 1.4 to 1.7 Å apart, two up and two down.", "This is the lowest state found from 19 collinear starts. The list's distances and energies, per Mn, are from rougher runs with fewer k-points, on the structure relaxed from parallel spins. With the two compared states relaxed and with the full k-points, this state lies 114 meV per Mn below parallel spins. The list leaves out further states, from +39 up."]}}